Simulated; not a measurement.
{"formula": "Zn2NF", "space_group": "I-42d", "property": "electronic permittivity and Born charges", "method": {"name": "HSE06 perturbation theory, with the ions held, on the structure from r²SCAN", "program": "dft", "known_error": "In our tests of HSE06 on 19 crystals without moments, the electronic permittivity was typically 2% from the measured one, and at worst 35% too low."}, "notes": ["The indices and the reflectance, at normal incidence, hold well below the gap and above the vibrations, and the polarisability is by Clausius and Mossotti's relation.", "Tensors have x along a and y in the plane of a and b, and a Born tensor is that of the atom at its site's listed position, with a row for each direction of the field.", "The structure's stability wasn't tested in HSE06.", "The remaining notes are on the crystal's structure and ground state.", "The gap in r²SCAN is typically 20 to 30% too narrow, by our tests."], "caution": "Some of these results are doubtful; see the notes after them.", "structure": {"cell": {"a": 4.636, "c": 9.806}, "sites": [["Zn", "8d", 0.1866, 0.25, 0.125], ["N", "4a", 0, 0, 0], ["F", "4b", 0, 0, 0.5]], "relaxed_in": "r²SCAN", "starting_structure": "a calculated one from the Alexandria database"}, "values": {"electronic_permittivity": 3.97, "refractive_index": 1.99, "principal_refractive_indices": [1.991, 1.991, 1.992], "birefringence": 0.0, "reflectance_below_the_gap": 0.11, "electronic_polarisability_Å3_per_formula_unit": 6.25, "electronic_permittivity_tensor": [[3.96, 0, 0], [0, 3.96, 0], [0, 0, 3.97]], "born_charges_e": [{"site": "Zn", "mean": 1.84, "tensor": [[1.89, 0, 0], [0, 1.83, 0.33], [0, 0.41, 1.81]]}, {"site": "N", "mean": -2.01, "tensor": [[-1.94, 0, 0], [0, -1.94, 0], [0, 0, -2.15]]}, {"site": "F", "mean": -1.68, "tensor": [[-1.78, -0.11, 0], [0.11, -1.78, 0], [0, 0, -1.47]]}]}, "ground_state": {"method": "r²SCAN", "program": "dft", "energy_above_hull_meV_per_atom": 29, "magnetic_order": "none"}, "notes_on_the_results": {"notes": ["Where the gap without exact exchange is narrow or closed, as it is here, HSE06's electronic permittivity can be far off.", "The remaining notes are on the crystal's structure and ground state.", "The crystal lies 29 meV per atom above another structure of this formula, one from our own calculations in space group Pbam."]}, "run_times": {"this_property": ["HSE06 single point (8 atoms, 75 k-points): 13 s on 16 vCPUs (Intel Xeon).", "HSE06 DFPT permittivity and Born charges with their ground state (8 atoms, 75 k-points, further k-points of its own for the field's response): 72 s on 16 vCPUs (Intel Xeon).", "Together these used 23 vCPU-minutes."]}}